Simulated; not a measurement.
{"title": "A matched pair for the selective deposition of Ru: Ru(EtCp)₂, with EtOH as the inhibitor, on Ru(0001) and on TiO₂", "precursor": "Ru(EtCp)₂ [bis(ethylcyclopentadienyl)ruthenium]", "inhibitor": "EtOH [ethanol]", "co-reactant": "H₂ [hydrogen]", "series": ["Selective deposition: Ru(EtCp)₂ [bis(ethylcyclopentadienyl)ruthenium], after each inhibitor, on two surfaces. The first is bare Ru(0001), and the second is amorphous TiO₂ with 4.1 OH per nm²", "Selective deposition: Ru(EtCp)₂ [bis(ethylcyclopentadienyl)ruthenium], after EtOH [ethanol], on two surfaces. The first is bare Ru(0001), and the second is each member in turn"], "method": "Plane-wave PAW DFT, on periodic slabs. Learned potentials quenched any glass and proposed the poses and paths, and r²SCAN+rVV10 refined the lowest, so it gives the structures, bond lengths and charges. The other functionals' energies are single points on those structures, with hybrids only where the slab has a gap. A lower pose or path may exist, and only a few sorts of first reaction were searched. On a layer those were up to three sorts at what is left of the surface, and one attack on the inhibitor.", "known_errors": "Such calculations failed our test of whether they predict a measured selectivity. A kinetic rule, which we fixed beforehand, turned their energies into a call of growth on one surface, on the other, or with no selectivity. It was right for 22 of 50 published cases (44%), where always saying “no selectivity” is right for 25. Of the 25 selective cases it got 6 and had 3 backwards, and it called 9 of the other 25 selective. Where all the functionals agreed it was right for 19 of 38. On 24 further cases it got 11, as does that same guess. This tests the slabs, the energies and that rule together, and says nothing of any one energy's accuracy. The simpler comparisons of rates that are given here weren't tested themselves, and neither they nor the methods' agreement should be read as a forecast of whether or where a film grows. Each surface is one small, ideal patch, which is taken to stay as it is. A rate is that of the most reactive site that was found, however scarce, so a face with few such sites can seem as reactive as one with many. Steps, grain boundaries, dirt, later reactions, the precursor's decomposition in the gas and the growth of nuclei are left out, so a ratio of first steps' rates isn't a film's selectivity. This method's transition states missed our check against measurements: r²SCAN+rVV10 put 18 of 19, mostly of small molecules on silicon and metals, lower against the gas than experiments do, and was off by 0.38 eV on average (76% of their mean size, or 3.7 decades in a rate at 250 °C), and rev-vdW-DF2 by 0.30 eV (59%). A second check judged r²SCAN+rVV10's mean errors by pass marks that we fixed beforehand. Its measurements are mostly of small molecules, and its desorptions mostly of weakly bound ones, near 200 K. The 55 free-energy barriers to desorption from metals were 22% off, mostly too high, which passes, but is no better than guessing one value for all (rev-vdW-DF2 was 30% off, mostly too low, and misses). Without Au and Ag r²SCAN+rVV10's error is 32%, which would miss. The 31 on bare oxides and graphite were 18% off, which passes (rev-vdW-DF2 was 29% off, and misses). The 20 prefactors of desorption were 1.5 decades off, mostly too high, which only just passes, but is no better than guessing one value for all. The 16 free-energy barriers to a first reaction on metals were 26% off, mostly too low, which misses (rev-vdW-DF2 was 26% off, mostly too low, and misses). The 14 free-energy barriers to a layer's decomposition on metals were 51% off, mostly too high, which misses, and is no better than guessing one value for all (rev-vdW-DF2 was 50% off, and misses). The worst was four times too high, in a perfect layer that left its fragments no free site, and 3 more layers gave no value. The 10 chances that a precursor reacts at a collision were 4.2 decades off, too high in 8, which misses, and is no better than guessing one value for all (rev-vdW-DF2 was 4.0 decades off, too high in 8, and misses). About half of those references are our estimates from the dose that saturates a face, whereas the calculation is for its best site. The 12 chances that H₂ or CH₄ reacts at a collision with a metal were 1.6 decades off, too high in 12, which passes (rev-vdW-DF2 was 1.0 decades off, too high in 10, and passes). The 43 full layers' densities were 27% off, which misses. On metals the outcome was right for 42 of 43 molecules that react on heating, and 18 of 27 that leave whole, which misses. Another 5 of its slowest cases hadn't ended. No rate was checked for a precursor of Mo, Ru or Hf, on a native oxide, or for any precursor on a layer.", "definitions": "Energies are electronic ones, in eV, with no zero-point term. A binding energy, a top and a reaction energy count from the surface and the molecule apart, and are negative where they lie lower. A reaction's top is its highest saddle, or what stands in for one, and its products may lie higher still. Its barrier is that top above the whole molecule's bound state, as it's given. No barrier was searched between that state and the gas or a path's start, so the desorption barrier is taken as the binding's size. A reaction's values are those of the site where its path was followed, and its product may lie lower at another. A table of the fastest reaction's rates takes each method's own fastest at each temperature. But on a layer each reaction's way in from the gas was followed too, and gives the top where it's the harder step. A layer's loss counts from the intact layer, with any co-reactant apart. It's that of one of the better-held molecules, so a weaker one may go sooner, and the last ones later. A method that has no value for it is given r²SCAN+rVV10's in the fates. Those and the uptakes are a freshly dosed layer's, before any co-reactant. A star marks what is bound to the surface, and ·H a molecule or ligand that has taken up a hydrogen.", "rates": {"about": "Rates are by transition-state theory, from each named method's energies on r²SCAN+rVV10's structures, with a value for each temperature. The spread is the range of the methods' logarithms. rev-vdW-DF2 and optB88-vdW are close kin, so their agreement shows little. Gases are ideal, with their translation, rigid rotation, symmetry number and spin. Calculated vibrations are r²SCAN+rVV10's harmonic ones, of the whole molecule and of the surface's light atoms that it engages. A small imaginary one counts as real, and any under 50 cm⁻¹ is raised to that. Estimated vibrations come from a rule of ours, which turns a gas's rigid motions into soft vibrations and is fitted to calculated ones, so their prefactors are only typical ones. On 919 calculated states, most of them outside that fit, it misses the free energy's thermal part by 12% on average (about 13-fold in a rate at 280 °C), and by far more with bulky ligands, so it's shifted to match a like calculated state where there is one. For a bulky precursor that is bonded or reacting on an insulator's layer, that shift instead comes from fits of ours to how tightly its structure is held, made on about 4,000 calculated states. With each face left out in turn, they miss those states' thermal part by 5% on average (about threefold in a rate at 250 °C). They're less sure in the most crowded states, and at a top that is no saddle. On a conductor's layer the same fits are used, and are less sure, since they were made on insulators. They're corrected there by half of their mean miss on the clean face, for that precursor or else for others. Every site is taken to cover 0.2 nm², to match the calculated one, to ignore its neighbours and to trap each molecule that strikes it while it's empty. Desorption follows from that by detailed balance. “At once” marks a constant over kT/h, about 10¹³ s⁻¹, where this theory fails and no spread is given. A reaction's rate is how fast an unreacted site is converted for good, if that were its only reaction. A product can fall back until its by-product leaves, or until a further step uses it up, which is assumed to take a second. Only the time that a site spends unreacted is counted, so a rate can exceed that step's. A layer's group that leaves as a molecule counts as lost only once it's in the gas. An H atom that splits off an arriving molecule on a metal is assumed not to return. The rate includes the wait for a molecule, so it can't exceed the collisions, and methods that all reach that limit may still differ on the barrier. Tunnelling, other conformers and a weakly bound molecule's free gliding are left out, so the spread isn't the whole error. These are single steps on an ideal face, and not rates of growth.", "celsius": [150, 250, 350], "pressures_Pa": {"precursor": 10, "inhibitor": 100, "co-reactant": 100}}, "surfaces": {"Ru(0001)": {"is": "bare Ru(0001)", "work_function_eV": {"r²SCAN+rVV10": 5.15}}, "TiO₂": {"is": "amorphous TiO₂ with 4.1 OH per nm²", "note": "This is one patch of 1.5 nm² of one glass, whose sites differ from each other and from other patches'. It has a hollow about 5 Å deep. In r²SCAN+rVV10 its three water molecules gain 1.35, 1.05 and 0.44 eV in turn, so the last is too weakly bound to stay even in moist air, and the second would probably desorb in a hot, dry reactor.", "slab's_band_edges_from_the_vacuum_eV": {"r²SCAN+rVV10": {"highest_filled": -7.82, "lowest_empty": -4.6}, "HSE06-D3(BJ)": {"highest_filled": -8.55, "lowest_empty": -4.15}}}}, "precursor_on_the_clean_surfaces": {"Ru(0001)": {"cell": "1.01 nm², 64 atoms before the gas, 3×3 k-points and 510 eV", "doubts": ["Some of these results are doubtful; see the notes after them."], "whole_molecule": {"shortest_distances_Å": {"its Ru to the face's Ru": 2.56, "its C to the face's Ru": 2.14}, "its_most_stretched_bond": "Ru–C, by 114%", "bader_charge_of_the_bound_molecule_e": -0.38, "binding_energy_eV": {"r²SCAN+rVV10": -3.15, "rev-vdW-DF2": -2.7, "optB88-vdW": -2.62, "spread": "0.53 eV (17%)"}, "vibrations": "calculated", "desorption": {"log10_prefactor_per_second_at_250_C": 18.1, "log10_rate_constant_per_second": {"r²SCAN+rVV10": [-20.3, -13.0, -8.0], "rev-vdW-DF2": [-15.0, -8.6, -4.3], "optB88-vdW": [-14.0, -7.9, -3.7], "spread": [6.3, 5.1, 4.3]}}}, "fastest_reaction_by_r²SCAN+rVV10_at_250_C": {"equation": "Ru(EtCp)₂ → C₁₄H₁₇Ru* + H*, by C–H scission", "doubts": ["Its top is the highest structure on the lowest way through all that DFT's search calculated, and may be no true saddle.", "Some of these results are doubtful; see the notes after them."], "sort": "scission of one of its C–H bonds", "lengths_at_its_top_Å": {"C–H, parting": 1.44}, "bader_charge_of_the_gas's_atoms_at_its_end_e": -0.59, "barrier_eV": {"r²SCAN+rVV10": 0.21, "rev-vdW-DF2": 0.18, "optB88-vdW": 0.22, "spread": "0.04 eV (19%)"}, "reaction_energy_eV": {"r²SCAN+rVV10": -3.94, "rev-vdW-DF2": -3.44, "optB88-vdW": -3.31, "spread": "0.63 eV (16%)"}, "vibrations": "calculated", "log10_prefactor_per_second_at_250_C": 13.0, "notes_on_the_results": {"doubts": ["An approximate top stands in for its transition state, so its rate is rough.", "On its path the molecule comes near its periodic image, so the values include that contact."]}}, "log10_rate_of_the_fastest_reaction_per_site_per_second": {"r²SCAN+rVV10": [4.2, 4.1, 4.1], "rev-vdW-DF2": [4.2, 4.1, 4.1], "optB88-vdW": [4.2, 4.1, 4.1], "spread": [0.0, 0.0, 0.0]}, "other_reactions": [{"equation": "Ru(EtCp)₂ → Ru(EtCp)* + EtCp*", "no_result": "DFT followed it, but its top, its product or its rate was unsound, so its values are left out. As calculated it wasn't clearly faster than those that are given, though it might be."}], "notes_on_the_results": {"doubts": ["The bound molecule comes within 2.3 Å of its periodic image, so its energy includes that contact.", "The bound molecule has a bond far longer than in the gas (Ru–C, by 114%), so it's only loosely called whole. Its binding, and the barriers that count from it, are those of a molecule that has already opened or partly come apart."]}}}, "inhibitor_on_the_clean_surfaces": {"Ru(0001)": {"cell": "1.01 nm², 64 atoms before the gas, 3×3 k-points and 540 eV", "whole_molecule": {"shortest_distances_Å": {"its O to the face's Ru": 2.25}, "bader_charge_of_the_bound_molecule_e": 0.02, "binding_energy_eV": {"r²SCAN+rVV10": -1.01, "rev-vdW-DF2": -0.82, "optB88-vdW": -0.85, "spread": "0.19 eV (19%)"}, "vibrations": "calculated", "desorption": {"log10_prefactor_per_second_at_250_C": 16.4, "log10_rate_constant_per_second": {"r²SCAN+rVV10": [5.4, 7.5, 8.9], "rev-vdW-DF2": [7.6, 9.3, 10.5], "optB88-vdW": [7.2, 9.0, 10.2], "spread": [2.2, 1.8, 1.6]}}}, "fastest_reaction_by_r²SCAN+rVV10_at_250_C": {"equation": "EtOH → C₂H₅O* + H*, by C–H scission", "doubts": ["Some of these results are doubtful; see the notes after them."], "sort": "scission of one of its C–H bonds", "lengths_at_its_top_Å": {"C–H, parting": 1.52}, "bader_charge_of_the_gas's_atoms_at_its_end_e": -0.55, "barrier_eV": {"r²SCAN+rVV10": 0.56, "rev-vdW-DF2": 0.59, "optB88-vdW": 0.7, "spread": "0.14 eV (25%)"}, "top_eV": {"r²SCAN+rVV10": -0.45, "rev-vdW-DF2": -0.23, "optB88-vdW": -0.15, "spread": "0.30 eV (67%)"}, "reaction_energy_eV": {"r²SCAN+rVV10": -1.32, "rev-vdW-DF2": -1.01, "optB88-vdW": -0.89, "spread": "0.43 eV (33%)"}, "vibrations": "calculated", "log10_prefactor_per_second_at_250_C": 12.0, "notes_on_the_results": {"doubts": ["By r²SCAN+rVV10 at 250 °C its H could return within a second, so its rate holds only if that H is carried off."]}}, "log10_rate_of_the_fastest_reaction_per_site_per_second": {"r²SCAN+rVV10": [5.5, 5.4, 5.0], "rev-vdW-DF2": [4.8, 4.2, 3.8], "optB88-vdW": [4.6, 4.0, 3.7], "spread": [0.9, 1.4, 1.3]}, "other_reactions": [{"equation": "EtOH → OEt* + H*, by O–H scission", "r²SCAN+rVV10": {"reaction_energy_eV": -1.74}}]}, "TiO₂": {"cell": "1.46 nm², 117 atoms before the gas, 1×1 k-points and 540 eV", "whole_molecule": {"shortest_distances_Å": {"its O to the face's Ti": 2.09, "its H to the face's O": 1.6}, "its_most_stretched_bond": "O–H, by 4%", "bader_charge_of_the_bound_molecule_e": 0.07, "binding_energy_eV": {"r²SCAN+rVV10": -1.24, "rev-vdW-DF2": -1.07, "optB88-vdW": -1.16, "HSE06-D3(BJ)": -1.18, "ωB97M-V": -1.2, "spread": "0.17 eV (14%)"}, "vibrations": "calculated", "desorption": {"log10_prefactor_per_second_at_250_C": 17.7, "log10_rate_constant_per_second": {"r²SCAN+rVV10": [4.1, 6.7, 8.5], "rev-vdW-DF2": [6.2, 8.4, 9.9], "optB88-vdW": [5.1, 7.5, 9.2], "HSE06-D3(BJ)": [4.9, 7.4, 9.0], "ωB97M-V": [4.7, 7.2, 8.8], "spread": [2.1, 1.4]}}}, "fastest_reaction_by_r²SCAN+rVV10_at_250_C": {"equation": "OH* + EtOH → OEt* + H₂O", "doubts": ["Some of these results are doubtful; see the notes after them."], "sort": "condensation of its O–H with the face's O–H group", "lengths_at_its_top_Å": {"O–H, parting": 4.64, "H–O, forming": 0.97, "Ti–O, forming": 1.77}, "barrier_eV": {"r²SCAN+rVV10": 0.64, "rev-vdW-DF2": 0.46, "optB88-vdW": 0.48, "HSE06-D3(BJ)": 0.65, "ωB97M-V": 0.7, "spread": "0.24 eV (37%)"}, "top_eV": {"r²SCAN+rVV10": -0.6, "rev-vdW-DF2": -0.61, "optB88-vdW": -0.68, "HSE06-D3(BJ)": -0.53, "ωB97M-V": -0.5, "spread": "0.18 eV (30%)"}, "desorption_barrier_of_the_by_product_eV": {"rev-vdW-DF2": 0.64, "optB88-vdW": 0.7, "HSE06-D3(BJ)": 0.68, "ωB97M-V": 0.74}, "vibrations": "calculated", "log10_prefactor_per_second_at_250_C": 14.0, "notes_on_the_results": {"doubts": ["Another proposed path, which might be lower, came to nothing in DFT.", "Its saddle is very loose, or another motion's."]}}, "log10_rate_of_the_fastest_reaction_per_site_per_second": {"rev-vdW-DF2": [4.8, 4.8, 4.7], "optB88-vdW": [4.4, 4.8, 4.8], "HSE06-D3(BJ)": [2.7, 3.8], "ωB97M-V": [1.6, 2.9, 3.2]}, "other_reactions": [{"equation": "EtOH → OEt* + H*, by O–H scission", "doubts": ["Some of these results are doubtful; see the notes after them."], "r²SCAN+rVV10": {"reaction_energy_eV": -0.66}, "notes_on_the_results": {"doubts": ["At 250 °C its product mostly falls back.", "Its saddle is very loose, or another motion's."]}}]}}, "inhibitor_layers": {"Ru(0001)": {"form": "a layer of C₂H₅O from EtOH, held by O–Ru bonds (EtOH → C₂H₅O* + ½ H₂)", "molecules_in_the_cell": 9, "molecules_per_nm2": 5.7, "height_Å": 4.6, "bonds_to_the_face": {"O–Ru": {"for_each_molecule": 2.6, "mean_Å": 2.17}}, "share_of_the_face_hidden_from_above": 0.93, "widest_opening_from_above_Å": 1.1, "widest_opening_with_one_missing_Å": 1.6, "energy_of_adding_the_first_eV": {"r²SCAN+rVV10": -1.15, "rev-vdW-DF2": -1.01, "optB88-vdW": -1.08, "spread": "0.14 eV (12%)"}, "loss_by_heat": {"equation": "C₂H₅O* → C₂H₄O + H*", "doubts": ["Some of these results are doubtful; see the notes after them."], "top_eV": {"r²SCAN+rVV10": 0.62, "rev-vdW-DF2": 0.59, "optB88-vdW": 0.67, "spread": "0.08 eV (13%)"}, "note": "In r²SCAN+rVV10 its top is crossed far faster than this, and the rate is set by the escape of what leaves.", "reaction_energy_with_the_by_product_adsorbed_eV": {"r²SCAN+rVV10": -0.02, "rev-vdW-DF2": -0.02, "optB88-vdW": 0.07, "spread": "0.09 eV"}, "reaction_energy_with_the_by_product_in_the_gas_eV": {"r²SCAN+rVV10": 1.34, "rev-vdW-DF2": 1.13, "optB88-vdW": 1.29, "spread": "0.21 eV (16%)"}, "vibrations": "calculated", "log10_rate_per_molecule_per_second": {"r²SCAN+rVV10": [3.2, 6.1, 8.0], "rev-vdW-DF2": [5.7, 8.0, 9.2], "optB88-vdW": [4.8, 7.2, 8.6], "spread": [2.5, 1.9, 1.2]}, "notes_on_the_results": {"doubts": ["The layer is crowded, in that its weakest molecule gains 0.6 eV less than a lone one in r²SCAN+rVV10. Any one molecule's loss can relieve that, so a fast loss may only thin the layer."]}}}, "TiO₂": {"form": "a layer of C₂H₅O from EtOH, held by O–Ti bonds, in place of some of the face's OH (EtOH + OH* → C₂H₅O* + H₂O)", "doubts": ["Some of these results are doubtful; see the notes after them."], "molecules_in_the_cell": 6, "molecules_per_nm2": 4.1, "bonds_to_the_face": {"O–Ti": {"for_each_molecule": 1.5, "mean_Å": 1.95}}, "share_of_the_face_hidden_from_above": 0.69, "widest_opening_from_above_Å": 3.2, "widest_opening_with_one_missing_Å": 3.3, "energy_of_adding_the_first_eV": {"r²SCAN+rVV10": -0.41, "rev-vdW-DF2": -0.41, "optB88-vdW": -0.5, "HSE06-D3(BJ)": -0.46, "ωB97M-V": -0.4, "spread": "0.10 eV (24%)"}, "loss_by_heat": {"equation": "C₂H₅O* → C₂H₄ + O* + H*", "doubts": ["Some of these results are doubtful; see the notes after them."], "top_eV": {"r²SCAN+rVV10": 1.59, "rev-vdW-DF2": 1.57, "optB88-vdW": 1.65, "HSE06-D3(BJ)": 1.6, "ωB97M-V": 1.75, "spread": "0.18 eV (11%)"}, "reaction_energy_with_the_by_product_in_the_gas_eV": {"r²SCAN+rVV10": 0.77, "rev-vdW-DF2": 0.7, "optB88-vdW": 0.8, "HSE06-D3(BJ)": 0.86, "ωB97M-V": 0.7, "spread": "0.16 eV (21%)"}, "vibrations": "calculated", "log10_rate_per_molecule_per_second": {"r²SCAN+rVV10": [-5.1, -1.8, 0.5], "rev-vdW-DF2": [-4.9, -1.6, 0.6], "optB88-vdW": [-5.8, -2.3, 0.0], "HSE06-D3(BJ)": [-5.2, -1.9, 0.4], "ωB97M-V": [-7.0, -3.3, -0.8], "spread": [2.1, 1.4]}, "notes_on_the_results": {"doubts": ["The layer is crowded, in that its weakest molecule gains 0.5 eV less than a lone one in r²SCAN+rVV10. Any one molecule's loss can relieve that, so a fast loss may only thin the layer."]}}, "loss_by_H₂": {"equation": "C₂H₅O* + H₂ → EtOH + H*", "doubts": ["Some of these results are doubtful; see the notes after them."], "top_eV": {"r²SCAN+rVV10": 1.26, "rev-vdW-DF2": 1.34, "optB88-vdW": 1.38, "HSE06-D3(BJ)": 1.23, "ωB97M-V": 1.37, "spread": "0.15 eV (12%)"}, "reaction_energy_with_the_by_product_in_the_gas_eV": {"r²SCAN+rVV10": 1.56, "rev-vdW-DF2": 1.52, "optB88-vdW": 1.69, "HSE06-D3(BJ)": 1.35, "ωB97M-V": 1.41, "spread": "0.34 eV (22%)"}, "vibrations": "calculated", "log10_rate_per_molecule_per_second": {"r²SCAN+rVV10": [-12.3, -9.2, -7.2], "rev-vdW-DF2": [-13.2, -10.0, -7.9], "optB88-vdW": [-13.7, -10.4, -8.2], "HSE06-D3(BJ)": [-11.9, -9.0, -7.0], "ωB97M-V": [-13.5, -10.3, -8.1], "spread": [1.8, 1.4, 1.2]}, "notes_on_the_results": {"doubts": ["The layer is crowded, in that its weakest molecule gains 0.5 eV less than a lone one in r²SCAN+rVV10. Any one molecule's loss can relieve that, so a fast loss may only thin the layer."]}}, "notes_on_the_results": {"doubts": ["Its first molecule's energy is -0.41 eV in r²SCAN+rVV10, where the separate calculation of its reactions on the clean face gave +0.13, at another site or in another pose or cell."]}}}, "precursor_on_a_full_layer": {"Ru(0001)": {"note": "These take the layer as given, though r²SCAN+rVV10 doesn't show it to stay at 150 or 250 or 350 °C.", "cell": "1.57 nm², with 172 atoms in the slab and its layer, 2×2 k-points and a cutoff of 540 eV", "not_searched": ["The clean face's reaction Ru(EtCp)₂ → Ru(EtCp)* + EtCp* wasn't searched here."], "whole_molecule": {"shortest_distances_Å": {"its Ru to an inhibitor's H": 2.95}, "height_of_its_Ru_above_the_undisturbed_layer's_highest_heavy_atom_Å": 3.2, "bader_charge_of_the_bound_molecule_e": 0.02, "binding_energy_eV": {"r²SCAN+rVV10": -0.65, "rev-vdW-DF2": -0.55, "optB88-vdW": -0.86, "spread": "0.31 eV (48%)"}, "vibrations": "estimated", "desorption": {"log10_prefactor_per_second_at_250_C": 18.2, "log10_rate_constant_per_second": {"r²SCAN+rVV10": [11.8, 13.0, "at once"], "rev-vdW-DF2": ["at once", "at once", "at once"], "optB88-vdW": [9.3, 11.0, 12.2]}}}, "fastest_reaction_by_r²SCAN+rVV10_at_250_C": {"equation": "Ru(EtCp)₂ → C₁₄H₁₇Ru* + H*, by C–H scission", "doubts": ["Some of these results are doubtful; see the notes after them."], "sort": "scission of one of its C–H bonds", "lengths_at_its_top_Å": {"C–H, parting": 1.53}, "barrier_eV": {"r²SCAN+rVV10": 1.59, "rev-vdW-DF2": 1.65, "optB88-vdW": 1.74, "spread": "0.15 eV (9%)"}, "top_eV": {"r²SCAN+rVV10": 0.94, "rev-vdW-DF2": 1.09, "optB88-vdW": 0.88, "spread": "0.21 eV (22%)"}, "reaction_energy_eV": {"r²SCAN+rVV10": -0.08, "rev-vdW-DF2": 0.24, "optB88-vdW": 0.04, "spread": "0.32 eV"}, "vibrations": "estimated", "log10_prefactor_per_second_at_250_C": 12.7, "notes_on_the_results": {"doubts": ["By r²SCAN+rVV10 at 250 °C its H could return within a second, so its rate holds only if that H is carried off.", "The search moved inhibitors by up to 2.7 Å across the face, and the energies include that. No barrier to those moves was calculated, so the layer may block more than this shows."]}}, "log10_rate_of_the_fastest_reaction_per_site_per_second": {"r²SCAN+rVV10": [-11.4, -9.6, -8.3], "rev-vdW-DF2": [-13.3, -11.1, -9.6], "optB88-vdW": [-10.8, -9.1, -7.8], "spread": [2.5, 2.0, 1.8]}}, "TiO₂": {"note": "These take the layer as given, though r²SCAN+rVV10 doesn't show it to stay at 350 °C.", "cell": "1.46 nm², with 153 atoms in the slab and its layer, 1×1 k-points and a cutoff of 540 eV", "not_searched": ["The layer leaves no site for exchange of its EtCp with the face's O–H.", "The clean face's reaction Ru(EtCp)₂ → Ru(EtCp)* + EtCp* wasn't searched here."], "whole_molecule": {"shortest_distances_Å": {"its Ru to an inhibitor's H": 3.12}, "height_of_its_Ru_above_the_undisturbed_layer's_highest_heavy_atom_Å": 1.0, "bader_charge_of_the_bound_molecule_e": 0.02, "binding_energy_eV": {"r²SCAN+rVV10": -0.75, "rev-vdW-DF2": -0.66, "optB88-vdW": -1.0, "HSE06-D3(BJ)": -0.86, "spread": "0.34 eV (45%)"}, "vibrations": "estimated", "desorption": {"log10_prefactor_per_second_at_250_C": 18.2, "log10_rate_constant_per_second": {"r²SCAN+rVV10": [10.6, 12.1, 13.1], "rev-vdW-DF2": [11.6, 12.9, "at once"], "optB88-vdW": [7.7, 9.7, 11.1], "HSE06-D3(BJ)": [9.4, 11.1, 12.2], "spread": [3.9, 3.2, null]}}}, "fastest_reaction_by_r²SCAN+rVV10_at_250_C": {"equation": "[C₂H₅O]* + Ru(EtCp)₂ → EtCp* + [C₂H₅O]Ru(EtCp), where the inhibitor's group is in square brackets", "sort": "an attack at the O that anchors the inhibitor, with a ligand going to the face's Ti", "reaction_energy_with_the_by_product_in_the_gas_eV": {"r²SCAN+rVV10": 2.57, "rev-vdW-DF2": 2.44, "optB88-vdW": 2.29, "HSE06-D3(BJ)": 2.63, "spread": "0.34 eV (13%)"}, "vibrations": "estimated", "notes_on_the_results": {"doubts": ["Its energy rises all the way to its products, with no transition state.", "In the learned potential its products didn't keep the equation's bonds while they lay together on the surface, so only their energy apart is given."]}}, "log10_rate_of_the_fastest_reaction_per_site_per_second": {"r²SCAN+rVV10": [-26.9, -21.1, -17.2], "rev-vdW-DF2": [-25.4, -19.9, -16.1], "optB88-vdW": [-23.6, -18.4, -14.9], "HSE06-D3(BJ)": [-27.7, -21.7, -17.7], "spread": [4.1, 3.3, 2.8]}}}, "precursor_on_a_layer_with_one_molecule_missing": {"Ru(0001)": {"note": "These take the layer as given, though r²SCAN+rVV10 doesn't show it to stay at 150 or 250 or 350 °C.", "cell": "1.57 nm², with 164 atoms in the slab and its layer, 2×2 k-points and a cutoff of 540 eV", "not_searched": ["The clean face's reaction Ru(EtCp)₂ → Ru(EtCp)* + EtCp* wasn't searched here."], "whole_molecule": {"shortest_distances_Å": {"its H to an inhibitor's H": 2.19}, "bader_charge_of_the_bound_molecule_e": 0.01, "binding_energy_eV": {"r²SCAN+rVV10": -0.71, "rev-vdW-DF2": -0.61, "optB88-vdW": -0.88, "spread": "0.27 eV (38%)"}, "vibrations": "estimated", "desorption": {"log10_prefactor_per_second_at_250_C": 18.2, "log10_rate_constant_per_second": {"r²SCAN+rVV10": [11.1, 12.5, "at once"], "rev-vdW-DF2": [12.4, "at once", "at once"], "optB88-vdW": [9.1, 10.9, 12.1], "spread": [3.3, null, null]}}}, "fastest_reaction_by_r²SCAN+rVV10_at_250_C": {"equation": "Ru(EtCp)₂ → C₁₄H₁₇Ru* + H*, by C–H scission", "doubts": ["Some of these results are doubtful; see the notes after them."], "sort": "scission of one of its C–H bonds", "lengths_at_its_top_Å": {"C–H, parting": 1.52}, "barrier_eV": {"r²SCAN+rVV10": 0.86, "rev-vdW-DF2": 1.2, "optB88-vdW": 1.22, "spread": "0.36 eV (42%)"}, "top_eV": {"r²SCAN+rVV10": 0.15, "rev-vdW-DF2": 0.6, "optB88-vdW": 0.35, "spread": "0.45 eV (300%)"}, "reaction_energy_eV": {"r²SCAN+rVV10": -0.28, "rev-vdW-DF2": 0.2, "optB88-vdW": -0.06, "spread": "0.48 eV (171%)"}, "vibrations": "estimated", "log10_prefactor_per_second_at_250_C": 12.3, "notes_on_the_results": {"doubts": ["By r²SCAN+rVV10 at 250 °C its H could return within a second, so its rate holds only if that H is carried off.", "Its saddle wasn't followed down to the reactants and the products.", "The search moved inhibitors by up to 1.6 Å across the face, and the energies include that. No barrier to those moves was calculated, so the layer may block more than this shows."]}}, "log10_rate_of_the_fastest_reaction_per_site_per_second": {"r²SCAN+rVV10": [-2.5, -2.4, -2.3], "rev-vdW-DF2": [-7.8, -6.7, -6.0], "optB88-vdW": [-4.9, -4.3, -3.9], "spread": [5.3, 4.3, 3.7]}}, "TiO₂": {"note": "These take the layer as given, though r²SCAN+rVV10 doesn't show it to stay at 350 °C.", "cell": "1.46 nm², with 147 atoms in the slab and its layer, 1×1 k-points and a cutoff of 540 eV", "not_searched": ["The clean face's reaction Ru(EtCp)₂ → Ru(EtCp)* + EtCp* wasn't searched here."], "whole_molecule": {"shortest_distances_Å": {"its H to an inhibitor's O": 2.36}, "height_of_its_Ru_above_the_undisturbed_layer's_highest_heavy_atom_Å": 0.4, "bader_charge_of_the_bound_molecule_e": 0.02, "binding_energy_eV": {"r²SCAN+rVV10": -0.79, "rev-vdW-DF2": -0.68, "optB88-vdW": -1.01, "HSE06-D3(BJ)": -0.94, "spread": "0.33 eV (42%)"}, "vibrations": "estimated", "desorption": {"log10_prefactor_per_second_at_250_C": 18.2, "log10_rate_constant_per_second": {"r²SCAN+rVV10": [10.1, 11.7, 12.7], "rev-vdW-DF2": [11.5, 12.8, "at once"], "optB88-vdW": [7.5, 9.6, 11.0], "HSE06-D3(BJ)": [8.4, 10.3, 11.5], "spread": [4.0, 3.2, null]}}}, "log10_rate_of_the_fastest_reaction_per_site_per_second": {"r²SCAN+rVV10": [-20.5, -15.9, -13.2], "rev-vdW-DF2": [-21.3, -16.5, -13.6], "optB88-vdW": [-17.7, -13.7, -10.9], "HSE06-D3(BJ)": [-20.9, -17.0, -14.5], "spread": [3.3]}}}, "comparison": {"about": "These are calculated steps on ideal slabs, and no forecast of whether or where a film grows, even where the methods agree. A rule that we built on such steps called 22 of 50 published cases of selective deposition rightly (44%), where always saying “no selectivity” gets 25. What follows comes from the same states as the rates above. The precursor's uptake is how often an empty site gains it for at least a second. Where the bound molecule stays that long, every collision is assumed to count, less any that a calculated saddle before that state turns back. Otherwise it's the collisions times the chance of its likeliest reaction that leaves its central atom there. It has a range where a product can fall back or carry that atom off, or where the whole molecule, if it ignored its neighbours, would fill most sites but leaves within a second, as the further step that uses that state up takes a second or no time. Where r²SCAN+rVV10 has a by-product leave within that second, its calculated exit is the further step, and gives no range. By our own criterion the inhibitor stays where a lone molecule takes the layer's form within 100 s at 100 Pa, and then can't return to the gas within a second. A form that loses an H to a metal, or an acidic one to a bare metallic nitride's N or a metal's adsorbed O (whose hop to the metal is assumed), stays instead unless it's over 0.2 eV uphill in free energy, with that H adsorbed or gone as H₂ at 0.1 Pa, and always where we lack the H's energy. The layer is then taken to be complete, unless heat removes one of its molecules, or takes one over the top of a scission on a metal (other than a β hydrogen's), within a second, which may only thin it, and the precursor then has no rate. Nor has it where a form that wouldn't last crosses such a top, or loses one of two fragments other than H, sooner than it returns to the gas. Otherwise, where no form stays the surface is taken to be clean, though a few molecules may still break there, and where only another form does, whose layer wasn't calculated, the precursor has no rate. A layer is full by our own cut-off on what a further molecule gains, and a missing molecule's site is as it was before the inhibitor came. Further bonds, cross-links and reactions of a molecule's leftover ligands are left out, and only a few sorts of loss were searched. A form that has given off a by-product is assumed not to return, though on a hydroxylated oxide it might, by taking a neighbouring OH's proton.", "the_inhibitor's_fate": {"Ru(0001)": {"r²SCAN+rVV10": ["thins or decomposes", "thins or decomposes", "thins or decomposes"], "rev-vdW-DF2": ["thins or decomposes", "thins or decomposes", "thins or decomposes"], "optB88-vdW": ["thins or decomposes", "thins or decomposes", "thins or decomposes"]}, "TiO₂": {"r²SCAN+rVV10": ["stays", "stays", "thins or decomposes"], "rev-vdW-DF2": ["stays", "stays", "thins or decomposes"], "optB88-vdW": ["stays", "stays", "thins or decomposes"], "HSE06-D3(BJ)": ["stays", "stays", "thins or decomposes"], "ωB97M-V": ["stays", "stays", "stays"]}}, "log10_of_the_precursor's_uptake_on_Ru(0001)_over_that_on_TiO₂": {"without the inhibitor": {"r²SCAN+rVV10": ["0.0 to 13.8", 11.3, 9.8], "rev-vdW-DF2": [14.1, 11.6, 10.2], "optB88-vdW": ["0.0 to 10.8", 9.4, 8.0], "spread": [14.1, 2.2, 2.2]}}, "at_250_C": {"the inhibitor": "By r²SCAN+rVV10, on Ru(0001) the inhibitor thins or decomposes, and on TiO₂ it stays. On Ru(0001) the layer's form lasts only if the H that it loses is carried off. On Ru(0001) heat removes a better-held molecule of the layer in about 10^-6 s (C₂H₅O* → C₂H₄O + H*, +1.3 eV). What that leaves can differ from the calculated gap. On TiO₂ heat removes a better-held molecule of the layer in about 10^2 s (C₂H₅O* → C₂H₄ + O* + H*, +0.8 eV), which may only thin it, as it's crowded. What that leaves can differ from the calculated gap.", "without the inhibitor": "By r²SCAN+rVV10, on Ru(0001) the precursor binds by 3.2 eV and stays, and is assumed to be taken up at every collision, which is an upper limit, as any barrier on its way in is left out. On Ru(0001) its bound state already has a bond far longer than in the gas, and so is partly reacted. On TiO₂ the precursor is taken up by reacting (O–H* + Ru(EtCp)₂ → O–Ru(EtCp)* + EtCpH), at about 10^-7 s⁻¹. Its calculated uptake is at least tenfold faster on Ru(0001) by all 3 methods."}}, "run_times": {"about": "Measured hours of all the calculations that this pair draws on, most of which other records share. A card is a GPU.", "programs": ["dft", "dft", "PET-MAD-S 1.6.0", "simple-dftd3 1.7"], "r²SCAN+rVV10": {"core_hours": 2480.6, "card_hours": 0.99}, "rev-vdW-DF2": {"core_hours": 285.86}, "optB88-vdW": {"core_hours": 283.26}, "HSE06-D3(BJ)": {"core_hours": 92.8, "card_hours": 0.24}, "ωB97M-V": {"core_hours": 87.49, "card_hours": 0.31}, "searches, and other runs": {"core_hours": 851.62, "card_hours": 0.36}}}